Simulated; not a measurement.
{"formula": "Pb2ZrTiO6", "space_group": "R3m", "property": "point defect", "of": {"defect": "interstitial Ni"}, "method": {"name": "r²SCAN supercell at one k-point, searched from several starting structures in PBEsol, corrected for its size, and set against HSE06's band edges, with the energies of the states that are stable or nearly so from a larger supercell of 130 atoms", "program": "VASP 6.6.1, with our DFT code for the band edges and the permittivity, and pydefect 0.10.1 for the correction", "known_error": "Twenty-nine levels of Ti to Cu, nearly all in tetrahedral semiconductors, were 0.2 eV from measured ones on average, but both in gaps of over 3.5 eV were 0.8 too high; formation energies were 0.5 eV off for Schottky and Frenkel pairs, nearly all in halides, and a like calculation of neutral oxygen vacancies was 0.8 eV off; those tests had no larger supercell."}, "notes": ["Charges from +4 to 0 were calculated, in a supercell of 60 atoms whose images lie 10.0 Å apart. There, at one mean-value k-point, away from Γ, VASP relaxed 45 defect structures with PBEsol, and then, with r²SCAN, the best at each charge that the defect held. A relaxation stops, often at its first step in the second functional, once it is predicted to gain under 4 meV more in the first or 8 meV in the second, and that gain is counted. One that runs out of steps may have up to 50 meV left. The size correction (after Kumagai and Oba) uses a static permittivity of 30 to 171 by axis.", "Only its likeliest places were calculated, so a lower one may have been missed. Only the nearest neighbours are listed, so longer bonds may be left out. In such a compound of Pb and Ti, HSE06's gap may be too wide as well as too narrow, and the levels' depths err with it. The edges' error also passes into the formation energies of charged states, and of those with a shallow or localised carrier.", "The remaining notes are on the crystal's structure and ground state.", "In a wide-gap oxide of Ti, V, Nb, Ta, Mo or W, the gap in r²SCAN is typically 0 to 15% below the measured edge of absorption, by our tests."], "caution": "The crystal's structure or ground state is in some doubt; see the notes after the results.", "structure": {"cell": {"a": 5.735, "c": 14.245}, "sites": [["Pb", "3a", 0, 0, 0], ["Pb", "3a", 0, 0, 0.4975], ["Zr", "3a", 0, 0, 0.7296], ["Ti", "3a", 0, 0, 0.2297], ["O", "9b", 0.1667, 0.8333, 0.2936], ["O", "9b", 0.1768, 0.8232, 0.7987]], "relaxed_in": "r²SCAN", "starting_structure": "a calculated one from the Materials Project"}, "values": {"host_band_gap_eV": 3.88, "stable_charges": [4, 3, 2, 1, 0], "further_charges_may_be_stable": true, "transition_levels": [{"charges": "+4/+3", "above_valence_band_eV": 0.49, "below_conduction_band_eV": 3.39}, {"charges": "+3/+2", "above_valence_band_eV": 1.13, "below_conduction_band_eV": 2.75}, {"charges": "+2/+1", "above_valence_band_eV": 2.15, "below_conduction_band_eV": 1.73}, {"charges": "+1/0", "above_valence_band_eV": 3.15, "below_conduction_band_eV": 0.73}], "formation_energy_with_fermi_level_at_valence_band_top_eV": {"+4": -4.51, "+3": -4.02, "+2": -2.89, "+1": -0.74, "0": 2.41}, "formation_energy_with_fermi_level_in_mid_gap_eV": 0.99, "growth_for_these_energies": {"favours_the_defect": "most", "chemical_potentials_from_elements_at_0_K_eV": {"Ni": 0.0}, "in_equilibrium_with": ["elemental Ni"]}, "unpaired_electrons": {"+4": 0, "+3": 1, "+2": 0, "+1": 1, "0": 0}, "capture_of_a_carrier": {"charge_before": 1, "captures": "hole", "zero_phonon_line_eV": 2.15, "relaxation_energy_eV": 1.03, "mean_phonon_energy_meV": 55, "huang_rhys_factor": 18.9, "classical_barrier_to_nonradiative_capture_eV": 0.3, "emission_peak_if_radiative_eV": 1.12, "emission_width_at_300_K_eV": 0.63}}, "ground_state": {"method": "r²SCAN", "program": "our DFT code", "energy_above_hull_meV_per_atom": 31, "magnetic_order": "none"}, "notes_on_the_results": {"notes": ["Aligned by the mean electrostatic potential, HSE06's valence-band top lies 0.43 eV below r²SCAN's, and its conduction-band bottom 0.46 eV above r²SCAN's, whose gap is 2.99 eV with the supercell's settings. These values leave out spin–orbit coupling, which narrows the ground state's gap by 0.04 eV. Unless it is said below, a deep level stays put while those edges move, so its depth changes by that edge's shift.", "With r²SCAN, VASP also relaxed the states that are stable or nearly so in a larger supercell, of 130 atoms whose images lie 12.8 Å apart, and corrected them likewise. That changed their energies by +0.20 eV at +4, +0.13 eV at +3, +0.14 eV at +2, +0.11 eV at +1 and 0.00 eV at 0. The results include those changes, while the structures, the relaxation that follows a capture and any other state's energy are the first cell's. Counting from the valence-band top, the first cell alone gave (+4/+3) at 0.56 eV; (+3/+2) at 1.13 eV; (+2/+1) at 2.17 eV; (+1/0) at 3.26 eV. A still larger cell might move (+1/0) and the formation energy by up to as much again, either way.", "At a charge of +2, it has 4 O at 1.88 Å, and one Pb atom has moved 0.8 Å away from it. At a charge of +1, with one unpaired electron and 78% of the atoms' spin on one Ni, it has 4 O at 2.03 Å, and one Pb atom has moved 0.7 Å away from it. At a charge of +3, with one unpaired electron and 56% of the atoms' spin on one Ni, it has 4 O at 1.87 Å, and one Pb atom has moved 0.7 Å away from it. At a charge of +4, it has 4 O at 1.86 Å. At a charge of 0, it has 3 O at 1.90 to 2.02 Å.", "At a charge of +1 the defect can capture a hole from the valence-band top, which frees 2.15 eV. The atoms then move, by 2.4 amu^½ Å in mass-weighted distance, and give 1.03 eV to phonons, so the emission peaks at 1.12 eV. Of that relaxation, 0.30 eV is the correction for the cell's size, mostly for the ions' polarisation beyond it. The motion and its forces are only those within the cell. By the forces that set off that motion, the phonons' mean energy is 55 meV, and so the Huang–Rhys factor is 19. That makes the band 0.56 eV wide at half its height in the cold, and 0.63 eV at 300 K. The two states' parabolas cross 0.30 eV up, which is the classical barrier to capture without light. Any error in HSE06's gap passes into these energies. Stiff modes rule the phonons' mean energy, so the Huang–Rhys factor is a lower bound. This isn't the light of a transition within Ni's own d or f shells, which wasn't calculated. In our tests in GaN, this method's emission peaks were 0.15 to 0.9 eV too low.", "At a charge of +4, +2 and 0 at least one starting structure didn't settle, or rearranged the whole cell, and is left out. Where Ni has a partly filled d or f shell, its levels are less sure, since r²SCAN misplaces such a shell. No run was made at a negative charge, since the search stops where PBEsol shows no level of the defect's own for more electrons, so such a state isn't ruled out.", "With the Fermi level less than 1.44 eV above the valence-band top its energy is below zero, so it would form until it had pushed the Fermi level back.", "The functionals r²SCAN, HSE06 and DD-RSH-CAM agree that this defect can turn positive (a donor level), but not on its charges: in r²SCAN and HSE06 it is stable at a charge of +4, +3, +2, +1 and 0; in DD-RSH-CAM at +3, +2, +1 and 0. A level counts here however deep it is, and needn't dope the crystal. Further charges may be stable in each. Of the levels that can be compared, (+1/0) differs most: r²SCAN and HSE06 put it 81% and 97% of the way up their gaps, and differ by 16% of the gap. Levels that aren't settled in DD-RSH-CAM are left out of this comparison, and the functionals may differ more on those. These results aren't independent: each hybrid starts from r²SCAN's structures and spins and tries no other charge, and r²SCAN takes HSE06's band edges.", "Across a series of dopants between the atoms in this crystal, r²SCAN, HSE06 and DD-RSH-CAM only partly agree on the trend of the levels that all three give as values. Among 6 dopants, 13 pairs of those levels have the same charges and lie at least 5% of the gap apart in some functional, and all three put 9 of these pairs in the same order. That leaves out any level that one of them doesn't settle, on which they may agree less. On whether a dopant can turn positive, negative, both or neither anywhere in the gap, they agree for 5 of the 5 whose stable charges all three give.", "The remaining notes are on the crystal's structure and ground state.", "Another structure of this formula, one from the Materials Project in space group P4mm, lies 10 meV per atom below the crystal."]}, "run_times": {"this_property": ["Our DFT code, r²SCAN single point (10 atoms, 4×4×4 k-mesh): 6 s on 4 vCPUs (AMD EPYC).", "Our DFT code, HSE06 single point with band energies (10 atoms, 50 k-points, bands at 3 k-points): 34 s on 16 vCPUs (AMD EPYC).", "Our DFT code, r²SCAN single point with band energies (10 atoms, 5×5×5 k-mesh, bands at 4 k-points): 7 s on 4 vCPUs (AMD EPYC).", "Our DFT code, r²SCAN DFPT Γ-point phonons, permittivity and Born charges with their ground state (10 atoms, 4×4×4 k-mesh, further k-points of its own for the field's response): 17 s on 16 vCPUs (AMD EPYC).", "Our DFT code, r²SCAN DFPT Γ-point phonons with their ground state (10 atoms, 320 k-points): 36 s on 16 vCPUs (AMD EPYC).", "pydefect, finite-size charge corrections, 47 runs: 2 to 4 s each on 4 vCPUs, summing to 1.8 min.", "Its runs, timed or not, include those on the perfect crystal, and any on an element, but not those behind its hull of competing phases."]}}